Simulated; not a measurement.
{"step": "CH2NH2* → CH2NH* + H*", "face": "δ-Ni₂Si(100)", "about": "Part of a network of reactions for the thermal atomic layer deposition of Ni2Si on itself. The slab was cut from the crystal at rev-vdW-DF2's lattice (a = 5.016, b = 3.715, c = 7.040 Å), and is 6.9 Å thick, with its lowest 44% of atoms held and Ni outermost. In rev-vdW-DF2 it had the lowest surface energy, by only 1 to 3%, of 57 endings of 9 low-index faces that aren't polar, each in its smallest cell, at chemical potentials midway between those of the film's equilibria with its two neighbouring solids. In rev-vdW-DF2's tests of this slab with Cl, CO and an adatom, a finer k-mesh than the energies' moved an energy of adsorption by up to 0.007 eV (0.5%), a wider cell (where the site was the same) by 0.009 eV (0.7%), and more held layers by 0.07 eV (5.0%), where the percentages are of those energies' mean size. The film is taken to be this form of the crystal, though it may grow in another, or be amorphous.", "method": "Plane-wave PAW DFT in our DFT code. rev-vdW-DF2 made the structures and vibrations, from starts that learned potentials proposed, and r²SCAN+rVV10, optB88-vdW and RPBE are single points on those structures. optB88-vdW is close kin to rev-vdW-DF2, so their agreement shows little, and RPBE has no dispersion, so it binds large fragments too weakly. A star marks what is adsorbed. Each fragment is alone in its cell on a clean face, where a film that grows is crowded and rough. Energies are electronic, with no zero-point energy unless they say so. The slab is Ni48Si24, with its lowest 32 atoms held, in a cell of 1.05 nm² by 22.5 Å, with a dipole correction. Its k-mesh is 2×2 shifted for structures and 3×3 for energies, which are extrapolated from a Gaussian smearing of 0.2 eV. Each energy had a search for lower electronic states. rev-vdW-DF2's also tested for a magnet, and the other methods have spin only where it found one. Wavenumbers are with the slab held still, so by the reduced mass the stretch of a bond to one of its atoms is too low, by up to about half where that atom is much the lighter. Reactants and products are each at their lowest found, and apart, from runs that aren't among those timed here. Atoms count as bonded within 1.22 times the sum of their covalent radii plus 0.1 Å, and hollows of different stacking aren't told apart.", "search": "The learned potential PET-MAD began 18 scans and 40 guesses with the bonds half made, and refined the lowest, which it also tried at 24 other places. Another learned potential climbed from 32 copies of the lowest tops. DFT tried 4 of the lowest paths, and a lower one may exist. Moves between sites and conformers are taken to be faster than the step. One calculator jumped between all these structures, which is the likely cause of any warning on its trajectory's energy.", "known_errors": ["Against 15 barriers of small molecules on Ru, Rh, Ir and NiAl, derived from measurements (three are those of functionals that match molecular beams, one of them RPBE), the mean absolute error was 0.41 eV (46% of the mean size) in rev-vdW-DF2, 0.50 (55%) in r²SCAN+rVV10, 0.35 (39%) in optB88-vdW and 0.16 (18%) in RPBE. On average rev-vdW-DF2 put the 7 from the gas 0.56 eV (77%) too low, the 5 splittings on the surface 0.29 eV (31%) too low and the 3 recombinations 0.28 eV (22%) too high. In rev-vdW-DF2, 29 differences between them of over 0.2 eV (0.87 on average) were 58% off, and 86% had the right sign. So rev-vdW-DF2 missed our pass mark (0.2 eV and 25%, with differences under 50% off and 85% right in sign). RPBE met it. Trends between faces are barely tested. No measured case had a halogen, a precursor or a large ligand, or was on Mo or a silicide.", "A random 162 steps were searched again on PET-MAD alone, about three times as hard and from another seed. In rev-vdW-DF2 its top was over 0.1 eV lower (about 14% of a typical barrier) in 24, and that much higher in 11. Only 10 of the lower ones were converged saddles that lead to the products, and those were at most 0.5 eV lower.", "As a test of the program alone, VASP made r²SCAN+rVV10 single points on the same structures for 1099 steps of smaller fragments without spin. Its barriers differed from our DFT code's by a mean 0.004 eV (0.6% of their mean size), and by at most 0.03."], "outcome": "The top is a saddle that was converged on DFT's forces, with a negative curvature along its mode. DFT relaxations from its two sides gave the structures before and after it. Those could stop at 0.05 eV/Å, so either may be a shelf and no true minimum.", "top_above_the_reactants_eV": {"rev-vdW-DF2": 1.1, "r²SCAN+rVV10": 1.15, "optB88-vdW": 1.17, "RPBE": 1.04, "range": "0.13 eV, 12% of their mean size (0.07 eV without RPBE)"}, "reaction_energy_eV": {"rev-vdW-DF2": 0.15, "r²SCAN+rVV10": 0.12, "optB88-vdW": 0.2, "RPBE": 0.23, "range": "0.11 eV, 63% of their mean size (0.08 eV without RPBE)", "signs": "agree"}, "rates": {"about": "By transition-state theory, at kT/h over the highest in free energy of the top and the two sides, with no tunnelling, diffusion or count of equivalent paths. Where two fragments meet, a constant is per site, and is to be multiplied by both coverages. The adsorbate's atoms vibrate harmonically on a rigid slab, with imaginary modes and those under 50 cm⁻¹ raised to that, which understates the entropy of what is loosely bound.", "°C": [200, 300, 400], "forward": {"rev-vdW-DF2_zero_point_change_to_the_top_eV": -0.22, "rev-vdW-DF2_prefactor_over_the_top_at_300_°C_per_s": "3.5e+13", "log10_rate_constant_per_s": {"rev-vdW-DF2": [4.1, 5.8, 7.1], "r²SCAN+rVV10": [3.5, 5.4, 6.7], "optB88-vdW": [3.3, 5.2, 6.5], "RPBE": [4.7, 6.4, 7.5], "range": [1.4, 1.2, 1.0], "range_without_RPBE": [0.8, 0.6, 0.6]}}, "backward": {"rev-vdW-DF2_zero_point_change_to_the_top_eV": -0.06, "rev-vdW-DF2_prefactor_over_the_top_at_300_°C_per_s": "3.9e+13", "log10_rate_constant_per_s": {"rev-vdW-DF2": [4.1, 5.8, 7.0], "r²SCAN+rVV10": [3.2, 5.0, 6.4], "optB88-vdW": [3.9, 5.6, 6.9], "RPBE": [5.6, 7.0, 8.1], "range": [2.4, 2.0, 1.7], "range_without_RPBE": [0.9, 0.8, 0.6]}}}, "in_rev-vdW-DF2": {"apart": {"CH2NH2*": "C to 1 Ni; N to 1 Ni", "CH2NH*": "C to 1 Ni; N to 1 Ni and 1 Si", "H*": "H to 2 Ni"}, "along_the_path": {"before": {"eV_against_the_top_on_the_structures_mesh": -0.99, "parting_N4–H6_Å": 1.02, "bonded": "C to 1 Ni; N to 1 Ni"}, "top": {"eV_against_the_top_on_the_structures_mesh": 0.0, "parting_N4–H6_Å": 1.49, "bonded": "C to 1 Ni; N to 1 Ni; H to 2 Ni"}, "after": {"eV_against_the_top_on_the_structures_mesh": -0.31, "parting_N4–H6_Å": 2.34, "bonded": "C to 1 Ni; N to 1 Ni; H to 2 Ni"}}, "at_the_top": {"bonds_to_the_slab_Å": {"C1–Ni(s)": [2.03], "N4–Ni(s)": [2.05], "H6–Ni(s)": [1.71, 1.79]}, "own_bonds_Å": {"C1–H2": 1.09, "C1–H3": 1.1, "C1–N4": 1.36, "N4–H5": 1.03}, "bader_charge_e": -0.07, "bader_charges_e": {"C1": 0.35, "H2": 0.06, "H3": 0.06, "N4": -0.98, "H5": 0.36, "H6": 0.08}, "work_function_eV": {"clean": 4.95, "with_it": 4.57}, "d_band_centre_of_the_bonded_atoms_when_clean_eV": -1.48, "largest_move_of_a_slab_atom_Å": 0.2, "wavenumbers_cm-1": "1007i 79 106 126 328 420 619 697 903 965 1043 1137 1239 1309 1458 2995 3094 3323", "structure_Å": "C1 0.00 0.00 2.03; H2 -0.89 0.61 2.20; H3 -0.07 -1.07 2.27; N4 1.21 0.62 2.08; H5 1.99 -0.04 2.16; H6 1.60 1.50 0.95; Ni(s) 0.62 0.36 0.14; Ni(s) 2.33 2.13 -0.56"}}, "run_times": ["a search for a fragment's poses with the learned potential PET-MAD (78 atoms): 141 s on 16 vCPUs (Intel Xeon).", "a search for a step's saddles with the learned potential PET-MAD (78 atoms): 864 s on 16 vCPUs (AMD EPYC).", "rev-vdW-DF2 search for a saddle and its ends in our DFT code, with the learned potential PET-MAD choosing the steps, 2 runs (78 atoms): 277 to 1,351 s each on 16 vCPUs (AMD EPYC, Intel Xeon).", "rev-vdW-DF2 relaxation of a slab in our DFT code (72 atoms): 23 s on 16 vCPUs (AMD EPYC).", "rev-vdW-DF2 single point on a slab in our DFT code, with a search for lower electronic states, 3 runs (72 to 78 atoms): 21 to 740 s each on 16 vCPUs (AMD EPYC, Intel Xeon).", "r²SCAN+rVV10 single point on a slab in our DFT code, with a search for lower electronic states, 2 runs (72 to 78 atoms): 89 to 115 s each on 16 vCPUs (AMD EPYC).", "optB88-vdW single point on a slab in our DFT code, with a search for lower electronic states, 2 runs (72 to 78 atoms): 32 to 43 s each on 16 vCPUs (AMD EPYC).", "RPBE single point on a slab in our DFT code, with a search for lower electronic states, 2 runs (72 to 78 atoms): 26 to 105 s each on 16 vCPUs (AMD EPYC, Intel Xeon).", "searches for saddles and their ends with a learned potential, and not DFT (78 atoms): 33 s on one shared H100.", "rev-vdW-DF2 force constants of an adsorbate by finite differences in our DFT code (78 atoms): 511 s on 16 vCPUs (AMD EPYC)."]}